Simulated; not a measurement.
{"formula": "Cs3AgCo2Br8", "space_group": "P-3m1", "property": "electric field gradients and quadrupole couplings", "method": {"name": "r²SCAN+U+rVV10 (U = 2.3 eV on Co)", "program": "dft", "known_error": "In our tests on 74 crystals, none a known magnet or with a U, 83 quadrupole couplings lay typically 10% from the measured ones, but small ones can be far off, and in four salts with nearly degenerate d orbitals Fe's Mössbauer splittings were mostly 1.6 to 3 times too large."}, "notes": ["The gradients are for atoms at rest. Vzz is the tensor's principal value of largest size. A coupling is the size of eQVzz/h, for the isotope's tabulated quadrupole moment Q (Stone, IAEA, INDC(NDS)-0833, 2021). A site's number counts its element's sites in the structure's order.", "The gradients are those of the magnetic state, whose order, uneven filling of the orbitals or slight distortion can give a site a gradient or an asymmetry that the structure's symmetry forbids. Where it makes a site's atoms differ, the largest is given. An NQR line leaves out the hyperfine field of that order, which would split it.", "The remaining notes are on the crystal's structure and ground state.", "In our tests on five chlorides and bromides, the gap in r²SCAN with a U was up to 1.5 eV too narrow.", "r²SCAN+U+rVV10 can choose the wrong magnetic order, or give one to a crystal that really has none."], "caution": "The crystal's structure or ground state is in some doubt; see the notes after the results.", "values": {"sites": {"Cs1": {"Vzz_1e21_V_per_m2": -4.35, "asymmetry": 0.0, "isotope": "133Cs", "quadrupole_coupling_size_MHz": 0.361, "highest_NQR_line_MHz": 0.077}, "Cs2": {"Vzz_1e21_V_per_m2": -1.46, "asymmetry": 0.01, "isotope": "133Cs", "quadrupole_coupling_size_MHz": 0.121, "highest_NQR_line_MHz": 0.026}, "Ag": {"Vzz_1e21_V_per_m2": -1.13, "asymmetry": 0.11}, "Co": {"Vzz_1e21_V_per_m2": 0.63, "asymmetry": 0.05, "isotope": "59Co", "quadrupole_coupling_size_MHz": 6.38, "highest_NQR_line_MHz": 1.37}, "Br1": {"Vzz_1e21_V_per_m2": 21.0, "asymmetry": 0.0, "Vzz_axis": "along c (towards a neighbouring Co)", "isotope": "79Br", "quadrupole_coupling_size_MHz": 157, "highest_NQR_line_MHz": 78.3}, "Br2": {"Vzz_1e21_V_per_m2": 22.5, "asymmetry": 0.1, "Vzz_axis": "towards a neighbouring Co", "isotope": "79Br", "quadrupole_coupling_size_MHz": 168, "highest_NQR_line_MHz": 84.2}}}, "structure": {"cell": {"a": 7.566, "c": 9.86}, "sites": [["Cs", "1a", 0, 0, 0], ["Cs", "2d", "1/3", "2/3", 0.3746], ["Ag", "1b", 0, 0, 0.5], ["Co", "2d", "1/3", "2/3", 0.7849], ["Br", "2d", "1/3", "2/3", 0.0244], ["Br", "6i", 0.1641, 0.8359, 0.6864]], "relaxed_in": "r²SCAN+U+rVV10 (U = 2.3 eV on Co)", "starting_structure": "a calculated one from the Alexandria database"}, "ground_state": {"method": "r²SCAN+U+rVV10", "program": "dft", "energy_above_hull_meV_per_atom": 31, "magnetic_order": "antiferromagnetic"}, "notes_on_the_results": {"notes": ["By Löwdin's projections, Br1's p orbital along the axis of Vzz holds 1.72 electrons, and the two across it 1.91 each on average; Br2's p orbital along the axis of Vzz holds 1.75 electrons, and the two across it 1.87 each on average. These counts move charge from anions to cations, so they compare only between sites with like neighbours, and to about 0.03 electron. In our tests an imbalance of under 0.2 electron followed the gradient poorly.", "The remaining notes are on the crystal's structure and ground state.", "The electrons with a U may settle in several states, and this is the lowest that a search found in this cell."]}, "run_times": {"this_property": ["r²SCAN+U+rVV10 single point with electric field gradients (28 atoms, 72 k-points, spin-polarised): 2.2 min on 16 vCPUs (Intel Xeon).", "r²SCAN+U+rVV10 single point (28 atoms, 72 k-points, spin-polarised): 2.6 min on 16 vCPUs (Intel Xeon).", "Together these used 77 vCPU-minutes."]}}